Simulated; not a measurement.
{"formula": "Al2Ti7O15", "space_group": "C2/m", "property": "surface energy and work function", "of": {"face": "(1 0 0)", "terminations": ["O, with O at 0.19 Å and Al at 0.91 Å beneath it as cut", "O, with TiO at 1.18 Å beneath it as cut"]}, "method": {"name": "r²SCAN on a slab", "program": "dft", "known_error": "In our r²SCAN tests on four faces of Fe and Ni, work functions were 0.25 to 1.0 eV too low, and Fe's mean surface energy matched measurement; other magnets' are untested."}, "notes": ["The slab was started in the crystal's magnetic order, and no other was tried at the face.", "The surface stress is rough: in our test on one face of a metal, it went from 0.8 to 1.9 N/m with the mesh and the thickness.", "The moments are sizes, for each element's outermost atoms, however deep those lie. Each is within a sphere whose radius is about 0.4 of its atom's shortest bond, so a change in that bond at the face changes the value by that alone.", "The cut breaks 10.7 Ti–O (1.84 to 2.09 Å) bonds per nm², for the two new faces together.", "The slab's two sides differ, so its energy and stress are their means, and any pair of numbers is in the order of the terminations.", "In r²SCAN+U (U = 1.4 eV on Ti) the crystal is a metal. Here it's relaxed and cut without the U, since our slabs can't be started from the orbitals that it fills with one. The slab's d or f electrons may still have settled in other orbitals than the crystal's, which isn't checked directly.", "The slab's atoms weren't shaken in DFT, so any distortion that orders the orbitals at the face may have been missed. In our tests with a U on six faces whose ions have a choice of orbitals, shaking lowered two surface energies, by 12 and 23%.", "The slab is bare and stoichiometric. A learned potential (PET-OMat) chose its cut and starting positions, from which r²SCAN relaxed it, with its middle held. A reconstruction may have been missed, and no other thickness was tried.", "The remaining notes are on the crystal's structure and ground state.", "Without a U, r²SCAN can turn an insulating oxide or halide with moments into a metal.", "r²SCAN can give a metal moments that are too large, or that the real one lacks, and can choose the wrong order."], "caution": "The crystal's structure or ground state is in some doubt; see the notes after the results.", "values": {"mean_surface_energy_J_per_m2": 1.12, "work_function_eV": [5.16, 3.9], "mean_tensile_surface_stress_averaged_over_directions_N_per_m": 0.0, "outer_atoms_move_out_from_slab_middle_A": [{"O": -0.04}, {"O": -0.11}], "moment_within_spheres_of_topmost_atoms_μB": [{"Ti": 0.58}, {"Ti": 0.33}], "their_moment_within_spheres_in_the_crystal_μB": [{"Ti": 0.4}, {"Ti": 0.14}]}, "structure": {"cell": {"a": 18.059, "b": 2.968, "c": 9.442, "beta": 98.53}, "sites": [["Al", "4i", 0.1582, 0, 0.7232], ["Ti", "2a", 0, 0, 0], ["Ti", "4i", 0.1886, 0, 0.3845], ["Ti", "4i", 0.3224, 0, 0.9532], ["Ti", "4i", 0.4907, 0, 0.649], ["O", "2c", 0, 0, 0.5], ["O", "4i", 0.0082, 0, 0.2127], ["O", "4i", 0.1877, 0, 0.1859], ["O", "4i", 0.2001, 0, 0.9078], ["O", "4i", 0.2265, 0, 0.6026], ["O", "4i", 0.3817, 0, 0.6062], ["O", "4i", 0.3925, 0, 0.3048], ["O", "4i", 0.4254, 0, 0.9919]], "relaxed_in": "r²SCAN", "starting_structure": "a measured one from the Crystallography Open Database", "slab": {"atoms": 48, "thickness_A": 17.9, "surface_cell": {"a": 2.97, "b": 9.44, "gamma": 90.0}}}, "ground_state": {"method": "r²SCAN", "program": "dft", "energy_above_hull_meV_per_atom": 5, "magnetic_order": "ferromagnetic", "kind_of_order_is_decided_in_this_method": false}, "notes_on_the_results": {"notes": ["The remaining notes are on the crystal's structure and ground state.", "The magnetic order is undecided, since the lowest states are too close to rank with confidence."]}, "run_times": {"this_property": ["The learned potential PET-OMat, first guess at the structure, which DFT may not use (24 atoms): 8 s on 4 vCPUs (AMD EPYC).", "The learned potential PET-OMat, screening and relaxations of candidate slabs, 5 runs: from 9 s (at most 96 atoms) to 5.3 min (at most 96 atoms, 12 faces) on 16 vCPUs (Intel Xeon), summing to 12 min.", "r²SCAN relaxation in a fixed cell, 3 runs (spin-polarised, cell with vacuum): from 16 min (48 atoms, 52 k-points, 7 steps) to 1.8 h (96 atoms, 28 k-points, 13 steps) on 16 vCPUs (AMD EPYC), summing to 3.1 h.", "r²SCAN relaxation in a fixed cell (168 atoms, 8 k-points, spin-polarised, cell with vacuum, 10 steps): 3.9 h on 32 vCPUs (Intel Xeon).", "r²SCAN single point, 5 runs (spin-polarised): from 4.2 min (24 atoms, 912 k-points) to 9.1 min (48 atoms, 114 k-points, cell with vacuum) on 16 vCPUs, summing to 30 min.", "r²SCAN single point, 3 runs (spin-polarised): from 3.2 min (48 atoms, 420 k-points) to 64 min (168 atoms, 18 k-points, cell with vacuum) on 32 vCPUs, summing to 81 min.", "Together these used 227 vCPU-hours.", "These runs were for 4 cuts of its faces together."]}}